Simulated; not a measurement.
{"formula": "BiS2", "space_group": "C2/m", "property": "surface energy and band edges", "of": {"face": "(1 1 0)", "termination": "Bi, with S at 0.23 Å beneath it as cut"}, "method": {"name": "r²SCAN+rVV10 on a slab, with HSE06 for the band edges that are marked so", "program": "dft", "known_error": "In our tests on ten faces, ionisation energies were on average 0.4 eV off in HSE06 and 0.8 in r²SCAN, and up to 1.1 and 1.7 too low (MgO), and seven faces' affinities 0.3 and 0.4 eV off on average, and up to 0.9 and 1.2; the surface energy is untested."}, "notes": ["Layers, chains or molecules can stay where the learned potential left them, with forces under the limit, so the outer atoms' moves are unsure.", "The slab is bare and stoichiometric. A learned potential (PET-OMat) chose its cut and starting positions, from which r²SCAN+rVV10 relaxed it, with its middle held. A reconstruction may have been missed.", "The remaining notes are on the crystal's structure and ground state.", "A crystal with this formula and space group has been made, but this one began from another, predicted structure, and needn't have the same arrangement of atoms.", "Without spin–orbit coupling, the gap in r²SCAN+rVV10 of a compound of Pb, Bi or Po can be far wider than the real one, as it is in PbTe and Bi₂Te₃.", "With spin–orbit coupling a gap in r²SCAN+rVV10 is usually too narrow, so it needn't be nearer the real one than the gap without."], "caution": "The crystal's structure or ground state is in some doubt; see the notes after the results.", "values": {"surface_energy_J_per_m2": 0.46, "ionisation_energy_eV": 5.13, "electron_affinity_eV": 3.79, "ionisation_energy_hse06_eV": 5.41, "electron_affinity_hse06_eV": 3.66, "gap_at_face_eV": 1.33, "tensile_surface_stress_averaged_over_directions_N_per_m": 0.1, "outer_atoms_move_out_from_slab_middle_A": {"Bi": -0.17}}, "structure": {"cell": {"a": 14.992, "b": 4.052, "c": 5.616, "beta": 110.62}, "sites": [["Bi", "4i", 0.1539, 0, 0.0991], ["S", "4i", 0.2122, 0, 0.7136], ["S", "4i", 0.4789, 0, 0.1613]], "relaxed_in": "r²SCAN+rVV10", "starting_structure": "a calculated one from the Alexandria database", "slab": {"atoms": 36, "thickness_A": 23.4, "surface_cell": {"a": 5.62, "b": 7.76, "gamma": 109.9}}}, "ground_state": {"method": "r²SCAN+rVV10", "program": "dft", "energy_above_hull_meV_per_atom": 48, "magnetic_order": "none"}, "notes_on_the_results": {"notes": ["The cut breaks 9.8 Bi–S (2.78 to 2.86 Å) bonds per nm², besides 4.9 Bi–S (3.43 Å) contacts, for the two new faces together.", "The values leave out spin–orbit coupling, which takes the crystal's gap from 1.33 to 1.08 eV, and can move both band edges.", "The remaining notes are on the crystal's structure and ground state.", "Another structure of this formula, one from the Materials Project in space group C2/m too but with its atoms arranged differently, lies 36 meV per atom below the crystal."]}, "run_times": {"this_property": ["The learned potential PET-OMat, first guess at the structure, which DFT may not use (6 atoms): 8 s on 4 vCPUs (AMD EPYC).", "The learned potential PET-OMat, screening and relaxations of candidate slabs, 3 runs (at most 128 atoms): from 45 s (1 face) to 4.7 min (15 faces) on 16 vCPUs, summing to 6.5 min.", "r²SCAN+rVV10 relaxation in a fixed cell, 6 runs (cell with vacuum): from 13 s (24 atoms, 16 k-points, 4 steps) to 30 s (48 atoms, 6 k-points, 6 steps) on 16 vCPUs (AMD EPYC), summing to 2.1 min.", "r²SCAN+rVV10 single point, 6 runs: from 8 s (6 atoms, 75 k-points) to 20 s (24 atoms, 6 k-points, cell with vacuum) on 4 vCPUs (AMD EPYC), summing to 71 s.", "r²SCAN+rVV10 single point, 6 runs (cell with vacuum): from 10 s (30 atoms, 4 k-points) to 17 s (48 atoms, 9 k-points) on 16 vCPUs (AMD EPYC), summing to 77 s.", "r²SCAN+rVV10 single point with band energies, 3 runs (cell with vacuum): from 26 s (24 atoms, 15 k-points, bands at 32 k-points) to 38 s (48 atoms, 9 k-points, bands at 17 k-points) on 16 vCPUs (AMD EPYC), summing to 95 s.", "r²SCAN+rVV10 single point with band energies, 2 runs (6 atoms, bands at 1 k-point): 6 s (48 k-points) and 7 s (135 k-points) on 4 vCPUs (AMD EPYC).", "HSE06 single point with band energies (6 atoms, 135 k-points, bands at 7 k-points): 18 s on 16 vCPUs (AMD EPYC).", "HSE06 single point, 3 runs (cell with vacuum): from 25 s (18 atoms, 9 k-points) to 48 s (30 atoms, 4 k-points) on 16 vCPUs (AMD EPYC), summing to 1.8 min.", "Together these used 3.7 vCPU-hours.", "These runs were for 3 cuts of its faces together."]}}